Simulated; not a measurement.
{"formula": "CaIr3Sn7", "space_group": "R-3c", "property": "orbital make-up of the electronic states", "method": {"name": "r²SCAN, with Löwdin's projections of the states", "program": "our DFT code", "known_error": "In our tests on 61 crystals, our DFT code and VASP agreed within 0.05 eV on a centre and 1 point on a share nine times in ten, but another choice of orbitals often changes a share by 10 to 60% of itself, and typically moves a centre by 0.1 eV, or by 0.3 for an early metal's d and 0.7 for a metal's p."}, "notes": ["Our DFT code projects the states on free atoms' orbitals, made orthogonal by Löwdin's method, and our own script averages over energy, so counts and shares are approximate.", "A shell's centre is the mean energy of the middle 80% of its filled states, over all its element's atoms, and its marks are the means around their 10% and 90% points. Its count includes its share of the bonds, so a formally empty shell has one too.", "Energies are from the Fermi level, and states are counted down to −12 eV, or −17 for Sn 5s and Sn 5p. A shell may have gaps between its marks, so its centre is a mean and needn't be a level. Weight in a distant band can pull a mark far out, and the centre too.", "Densities of states are of both spins, and are converged to about 5%, except beside narrow peaks and in dips. Those at the Fermi level are averaged over about 0.1 eV, so beside a steep edge they take in its tail.", "The rest of the states lies in shells that aren't named, such as most elements' outer s, or in no orbital, as between the atoms. Most metals' empty p shells aren't projected on, so their neighbours' counts and shares take in part of that weight.", "The empty d shell of Ca is projected on for the shares, and not for the counts.", "The d shell of Ca is wide enough to take in part of the neighbours' states, so its weight at the Fermi level can be too high.", "These states are calculated without spin–orbit coupling, which would split Ir 5d and Sn 5p.", "The remaining notes are on the crystal's structure and ground state.", "r²SCAN puts grey tin, the reference for Sn, about 0.1 eV per atom too far below white tin, the metal (against the real difference in Mehl et al., arXiv:2010.07168). So a metal's formation energy can be about 0.1 eV too high for each Sn atom, as our fit to measured intermetallics also finds, with a wide scatter. That changes its energy above the hull only where elemental Sn is a competing phase."], "structure": {"cell": {"a": 8.511, "c": 22.496}, "sites": [["Ca", "6b", 0, 0, 0], ["Ir", "18e", 0.3198, 0, 0.25], ["Sn", "6a", 0, 0, 0.25], ["Sn", "36f", 0.0168, 0.2182, 0.1363]], "relaxed_in": "r²SCAN", "starting_structure": "a guess, made by putting other elements into another crystal's structure, and relaxing or resizing it with learned potentials"}, "values": {"filled_shells": {"Ir 5d": {"electrons_per_atom": 8.2, "centre_eV": -2.64, "lower_mark_eV": -4.8, "upper_mark_eV": -1.2}, "Sn 5s": {"electrons_per_atom": 1.4, "centre_eV": -7.44, "lower_mark_eV": -10.7, "upper_mark_eV": -2.3}, "Sn 5p": {"electrons_per_atom": 2.6, "centre_eV": -3.7, "lower_mark_eV": -8.5, "upper_mark_eV": -0.7}}, "states_at_the_fermi_level_per_eV_per_atom": 0.23, "mean_states_per_eV_per_atom_in_ranges_from_the_fermi_level": {"−1.5 to 0 eV": 0.53, "−0.3 to 0 eV": 0.43, "0 to 0.3 eV": 0.16, "0 to 1.5 eV": 0.24}, "shares_at_the_fermi_level_percent": {"Sn 5p": 53, "Ir 5d": 22, "Sn 5s": 10, "Ca 3d": 6, "the rest": 9}, "states_at_the_fermi_level_per_eV_per_atom_of_its_element": {"Ca 3d": 0.14, "Ir 5d": 0.19, "Sn 5s": 0.038, "Sn 5p": 0.19}}, "ground_state": {"method": "r²SCAN", "program": "our DFT code", "energy_above_hull_meV_per_atom": 44, "magnetic_order": "none"}, "notes_on_the_results": {"notes": ["Within 1.5 eV of the Fermi level the density of states, per eV and atom and averaged over about 0.1 eV, is highest (0.85) at the lower end of that range. Within 1.5 eV of the Fermi level it is lowest (0.068) at +0.60 eV."]}, "run_times": {"this_property": ["Our DFT code, r²SCAN single point with density of states, 2 runs (22 atoms, 5×5×5 k-mesh, 10×10×10 k-mesh for the density of states): 92 s to 2.0 min each on 16 vCPUs (Intel Xeon).", "Of these, the runs added for the analysis of the shells (methods run: r²SCAN) used 25 vCPU-minutes.", "Of these, the runs added for the analysis of the Fermi level (methods run: r²SCAN) used 32 vCPU-minutes.", "A calculation may also rest on runs that weren't added for it."]}}